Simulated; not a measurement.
{"formula": "KHTeOF4", "space_group": "P2_1", "property": "Seebeck coefficient against doping and temperature", "of": {"carriers": "electrons"}, "method": {"name": "Boltzmann equation at a constant relaxation time, on HSE06's bands with spin–orbit coupling, as our own script fitted them to its levels and r²SCAN's", "program": "The DFT code and BoltzTraP2 26.3.1", "known_error": "In our only tests with gaps over 1 eV in r²SCAN, on three oxides and TiCoSb, whose gaps reach 2.2 eV, it fell short of all 14 measured coefficients, typically by a third."}, "notes": ["BoltzTraP2 interpolated the bands from 191 k-points that symmetry leaves distinct, and misses further points near the edges by about 1 meV.", "Each mass is that of one parabolic band with as many electrons and the same conductivity or Seebeck coefficient.", "The values without an axis are for grains of all orientations side by side. In so low a symmetry the axes are the conductivity's principal ones, which are found anew at each doping and temperature.", "While one sign of carrier conducts, the coefficient depends on how the relaxation time changes with energy, and not on its length. The second set of values has scattering in proportion to the density of states, which in doped crystals missed measurements by more, nearly always falling short, and sometimes had the wrong sign.", "The highest power factor is sought among the dopings of 10¹⁷ to 10²¹ per cm³ that give the coefficient the carriers' own sign, and leave the Fermi level within 0.5 eV of the gap.", "Doping only moves the Fermi level in the static crystal's bands, which is crude at 10²¹ per cm³. Phonon drag and polarons are left out, and whether the crystal can be so doped or so heated isn't calculated.", "The remaining notes are on the crystal's structure and ground state.", "The gap of a halide in r²SCAN is typically 25 to 35% too narrow, by our tests."], "caution": "The crystal's structure or ground state is in some doubt; see the notes after the results.", "values": {"net_doping_per_cm3": [1e+18, 1e+19, 1e+20, 1e+21], "seebeck_coefficient_microvolt_per_K": {"300 K": [-559, -362, -176, -56], "600 K": [-654, -456, -263, -101], "900 K": [-710, -511, -315, -134]}, "seebeck_coefficient_with_scattering_by_density_of_states_microvolt_per_K": {"300 K": [-504, -308, -131, 18], "600 K": [-590, -392, -198, -22], "900 K": [-642, -444, -247, -61]}, "seebeck_coefficient_by_axis_microvolt_per_K": {"best conducting": {"300 K": [-556, -360, -173, -58], "600 K": [-650, -452, -259, -100], "900 K": [-706, -507, -311, -130]}, "second": {"300 K": [-557, -359, -172, -54], "600 K": [-649, -451, -257, -91], "900 K": [-700, -502, -305, -120]}, "third": {"300 K": [-578, -382, -203, -58], "600 K": [-684, -486, -292, -124], "900 K": [-744, -546, -350, -169]}}, "conductivity_over_relaxation_time_1e18_per_ohm_m_s": {"300 K": [0.02, 0.2, 2.0, 15], "600 K": [0.017, 0.17, 1.7, 12], "900 K": [0.013, 0.13, 1.2, 9.7]}, "conductivity_over_relaxation_time_by_axis_1e18_per_ohm_m_s": {"best conducting": {"300 K": [0.028, 0.28, 2.7, 19], "600 K": [0.023, 0.23, 2.2, 16], "900 K": [0.017, 0.17, 1.6, 12]}, "second": {"300 K": [0.027, 0.26, 2.6, 19], "600 K": [0.022, 0.22, 2.1, 15], "900 K": [0.016, 0.16, 1.5, 11]}, "third": {"300 K": [0.007, 0.07, 0.72, 7.8], "600 K": [0.0072, 0.072, 0.73, 6.5], "900 K": [0.0063, 0.063, 0.62, 5.5]}}, "fermi_level_above_the_conduction_band_bottom_eV": {"300 K": [-0.1, -0.04, 0.03, 0.18], "600 K": [-0.27, -0.15, -0.02, 0.15], "900 K": [-0.47, -0.29, -0.1, 0.11]}, "conductivity_mass_in_electron_masses": {"300 K": [1.4, 1.4, 1.4, 1.8], "600 K": [1.6, 1.6, 1.7, 2.3], "900 K": [2.2, 2.2, 2.3, 2.9]}, "seebeck_mass_in_electron_masses": {"300 K": [1.7, 1.7, 1.7, 1.9], "600 K": [1.7, 1.7, 1.8, 1.8], "900 K": [1.8, 1.8, 1.8, 1.7]}, "highest_power_factor_over_relaxation_time_1e10_W_per_m_K2_s": {"300 K": 6.5, "600 K": 15, "900 K": 19}, "doping_at_that_power_factor_per_cm3": {"300 K": 2e+20, "600 K": 4e+20, "900 K": 5e+20}, "seebeck_coefficient_at_that_power_factor_microvolt_per_K": {"300 K": -139, "600 K": -158, "900 K": -179}, "gap_of_these_bands_eV": 6.68}, "structure": {"cell": {"a": 4.965, "b": 6.824, "c": 7.575, "beta": 105.94}, "sites": [["K", "2a", 0.1686, 0, 0.2911], ["H", "2a", 0.25, 0.4582, 0.3713], ["Te", "2a", 0.4436, 0.9358, 0.8294], ["O", "2a", 0.4304, 0.393, 0.3844], ["F", "2a", 0.0866, 0.0158, 0.6321], ["F", "2a", 0.1722, 0.3418, 0.0387], ["F", "2a", 0.3389, 0.6509, 0.7809], ["F", "2a", 0.4009, 0.7038, 0.179]], "relaxed_in": "r²SCAN", "starting_structure": "a calculated one from the Materials Project"}, "ground_state": {"method": "r²SCAN", "program": "dft", "energy_above_hull_meV_per_atom": 0, "magnetic_order": "none"}, "notes_on_the_results": {"notes": ["The bands are r²SCAN's, corrected by a fit to HSE06's own levels at 39 k-points. Near the edges the fit misses a point that is left out of it by about 2 meV, on average.", "The bands have a gap of 6.68 eV, against a gap of 5.75 eV in r²SCAN with spin–orbit coupling.", "Within 0.3 eV of their bottom, the conduction bands have minima at the zone-boundary point k = (0, 0, 0.5) (one valley), at the zone-boundary point k = (0.5, 0, 0) (one valley, 0.18 eV higher) and at the zone-boundary point k = (0, 0.5, 0.5) (one valley, 0.26 eV higher). Here k is in the reciprocal axes of the conventional cell. Valleys with a barrier of under 15 meV between them count as one.", "The remaining notes are on the crystal's structure and ground state.", "The crystal's relaxation moved far from the starting structure."]}, "run_times": {"this_property": ["r²SCAN+SOC single point with band energies, 6 runs (16 atoms, 40 k-points): from 7 s (bands at 5 k-points) to 54 s (bands at 85 k-points) on 16 vCPUs, summing to 2.7 min.", "Gaussian-process model of a hybrid's correction to the bands, 3 runs: 1 to 2 s each on 4 vCPUs (AMD EPYC), summing to 4 s.", "HSE06+SOC single point with band energies, 2 runs (16 atoms, 20 k-points, light settings): 3.1 min (bands at 12 k-points) and 4.1 min (bands at 18 k-points) on 16 vCPUs (Intel Xeon).", "BoltzTraP2, band interpolation and Boltzmann transport (16 atoms, 16 bands, 191 irreducible k-points): 6 s on 4 vCPUs (AMD EPYC).", "BoltzTraP2, band interpolation and search for valleys (16 atoms, 16 bands, 191 irreducible k-points): 3 s on 4 vCPUs (AMD EPYC).", "Together these used 2.7 vCPU-hours."]}}